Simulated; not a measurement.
{"formula": "Pb3BiV3O12", "space_group": "Cc", "property": "relaxed structure and ground state", "method": {"name": "r²SCAN", "program": "ABINIT 10.8.3", "in_general": "The crystal is relaxed with density functional theory in ABINIT, a plane-wave PAW code, using r²SCAN, a meta-GGA functional, with spin. DFT starts from a learned potential's guess (PET-MAD or PET-OMat) where that lies near the starting structure, and from the starting structure too where the guess goes far. A few collinear magnetic orders are tried wherever a moment survives, and the relaxation keeps the starting symmetry unless such an order lowers it. All this is at 0 K, for perfectly ordered crystals, without zero-point energy, spin–orbit coupling, a Hubbard U or long-range dispersion forces. ABINIT's PAW files are the JTH set, which was made with PBE.", "caveats": ["Spin–orbit coupling, which is left out, may narrow this gap. In our tests on 266 insulators with bismuth, pooled over methods from PBE and r²SCAN to hybrids and G₀W₀, it took 0.45 eV off the gap in the median, and up to 1.7.", "With this program's PAW files, the formation energies of some oxides, nitrides and fluorides lay 0.04 to 0.07 eV per atom from another program's in tests.", "The real crystal is cubic, with Pb and Bi mixed on one site. This is an ordered model of it."]}, "values": {"volume_Å3_per_atom": 16.57, "density_g_per_cm3": 6.2, "formation_energy_eV_per_atom": -2.074, "band_gap_eV": 2.84, "least_direct_gap_eV": 2.93, "magnetic_order": "none"}, "structure": {"cell": {"a": 10.804, "b": 15.272, "c": 9.35, "beta": 125.29}, "sites": [["Pb", "4a", 0, -0.0017, 0], ["Pb", "4a", 0.0828, 0.422, 0.3472], ["Pb", "4a", 0.0966, 0.2511, 0.6868], ["Bi", "4a", 0.3366, 0.1648, 0.3462], ["V", "4a", 0.2523, 0.3717, 0.0992], ["V", "4a", 0.3132, 0.0628, 0.9703], ["V", "4a", 0.4432, 0.3106, 0.716], ["O", "4a", 0.0515, 0.116, 0.1918], ["O", "4a", 0.067, 0.3467, 0.9239], ["O", "4a", 0.148, 0.0804, 0.7719], ["O", "4a", 0.2526, 0.3292, 0.5728], ["O", "4a", 0.2606, 0.4043, 0.2788], ["O", "4a", 0.283, 0.0774, 0.1323], ["O", "4a", 0.3128, 0.4562, 0.0357], ["O", "4a", 0.3619, 0.2792, 0.1534], ["O", "4a", 0.3796, 0.0431, 0.4884], ["O", "4a", 0.4453, 0.1332, 0.9946], ["O", "4a", 0.4796, 0.2069, 0.6746], ["O", "4a", 0.4897, 0.3213, 0.9237]], "relaxed_in": "r²SCAN", "starting_structure": "a calculated one from the Materials Project", "before_relaxation": {"space_group": "Cc", "cell": {"a": 11.003, "b": 15.57, "c": 9.503, "beta": 125.3}, "sites": [["Pb", "4a", 0, 0.0002, 0], ["Pb", "4a", 0.0864, 0.4191, 0.3472], ["Pb", "4a", 0.0964, 0.2487, 0.6815], ["Bi", "4a", 0.3428, 0.1626, 0.3451], ["V", "4a", 0.2538, 0.3735, 0.096], ["V", "4a", 0.3171, 0.0626, 0.9686], ["V", "4a", 0.4443, 0.3114, 0.7163], ["O", "4a", 0.055, 0.116, 0.1949], ["O", "4a", 0.0702, 0.3467, 0.9161], ["O", "4a", 0.1553, 0.0787, 0.7672], ["O", "4a", 0.2532, 0.3279, 0.5711], ["O", "4a", 0.2575, 0.405, 0.2728], ["O", "4a", 0.2792, 0.0784, 0.1244], ["O", "4a", 0.314, 0.4598, 0.0364], ["O", "4a", 0.3662, 0.2824, 0.1552], ["O", "4a", 0.3874, 0.0427, 0.491], ["O", "4a", 0.4486, 0.1339, 0.9962], ["O", "4a", 0.4806, 0.208, 0.675], ["O", "4a", 0.4862, 0.3248, 0.9222]]}}, "notes_on_the_results": {"notes": ["Relaxed Pb₃BiV₃O₁₂: space group Cc, 38 atoms in the primitive cell, 16.57 Å³ per atom, 6.20 g/cm³", "Neighbours: Pb1 and Pb3 have 6 O at 2.31 to 2.82 Å. Pb2 has 6 O (3 at 2.31 to 2.38 and 3 at 2.68 to 2.80 Å). Bi has 6 O (3 at 2.16 to 2.19 and 3 at 2.60 to 2.64 Å). V1, V2 and V3 have 4 O at 1.69 to 1.75 Å [VO₄ tetrahedron]. O1, O8 and O11 have 1 V at 1.72 to 1.73 Å, 1 Pb at 2.37 to 2.41 Å and 1 Bi at 2.60 to 2.64 Å. O2, O6 and O9 have 1 V at 1.74 to 1.75 Å, 1 Bi at 2.16 to 2.19 Å (V–O–Bi 142 to 144°) and 1 Pb at 2.80 to 2.82 Å. O3 and O5 have 1 V at 1.69 to 1.70 Å and 2 Pb at 2.36 to 2.69 Å. O4, O7, O10 and O12 have 1 V at 1.69 to 1.71 Å and 2 Pb (1 at 2.31 to 2.37 and 1 at 2.68 to 2.78 Å). The shortest Pb–V distance is 3.68 Å and Bi–V 3.69 Å.", "Formation energy: −2.074 eV per atom, from fcc Pb (space group Fm-3m), rhombohedral Bi (space group R-3m), bcc V (space group Im-3m) and O₂ molecules.", "Magnetism: no moments survive from a start with parallel spins.", "Band gap (r²SCAN): 2.84 eV, indirect, from the zone-boundary point k = (1, 0, −0.5) to a point near k = (0, 0.56, 0). The least direct gap is 2.93 eV, at a point near k = (0.03, 1, −0.43). Spin–orbit coupling, which is left out, may narrow this gap. In our tests on 266 insulators with bismuth, pooled over methods from PBE and r²SCAN to hybrids and G₀W₀, it took 0.45 eV off the gap in the median, and up to 1.7. Here k is in the reciprocal axes of the conventional cell."]}, "run_times": {"this_calculation": ["The learned potential PET-OMat, first guess at the structure, which DFT may not use (38 atoms): 11 s on 4 vCPUs (AMD EPYC).", "ABINIT, r²SCAN single point, 2 runs (38 atoms): 24 min (8 k-points, spin-polarised, light settings) and 32 min (36 k-points) on 16 vCPUs (AMD EPYC).", "The learned potential PET-OMat, finite-difference Hessian to precondition DFT's relaxation (38 atoms): 21 s on 4 vCPUs (AMD EPYC).", "ABINIT, r²SCAN relaxation (38 atoms, 8 k-points, 6 steps): 2.2 h on 16 vCPUs (AMD EPYC).", "ABINIT, r²SCAN single point with band energies (38 atoms, 3×3×3 k-mesh, bands at 129 k-points): 73 min on 16 vCPUs (AMD EPYC).", "Together these used 69 vCPU-hours."]}}